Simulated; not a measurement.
{"formula": "Sn(SeO3)2", "space_group": "R3", "property": "Bader charges", "method": {"name": "r²SCAN+rVV10, with Bader's analysis of the density", "program": "our DFT code", "known_error": "In our tests on over 100 crystals, our DFT code's and VASP's mean charges of an element differed by 0.01 e in the median, and by about 0.3 e at most, in perchlorates, where our DFT code's match a calculation with all the electrons."}, "notes": ["A Bader charge is not an oxidation state: in a salt it's usually smaller, and in an alloy it also counts how the atoms share the space.", "Our own script averages the atoms' charges, and gives any maximum of the density on a bond between two like atoms of a non-metal or metalloid to those atoms.", "The values leave out spin–orbit coupling.", "The remaining notes are on the crystal's structure and ground state.", "The gap in r²SCAN+rVV10 is typically 20 to 30% too narrow, by our tests."], "caution": "The crystal's structure or ground state is in some doubt; see the notes after the results.", "values": {"mean_charges_e": {"Sn": 2.68, "Se": 2.12, "O": -1.15}, "mean_basin_volumes_Å3": {"Sn": 9.9, "Se": 15.6, "O": 14.7}}, "structure": {"cell": {"a": 4.903, "c": 18.743}, "sites": [["Sn", "3a", 0, 0, 0], ["Se", "3a", 0, 0, 0.229], ["Se", "3a", 0, 0, 0.438], ["O", "9b", 0.0239, 0.3443, 0.0669], ["O", "9b", 0.0235, 0.679, 0.9334]], "relaxed_in": "r²SCAN+rVV10", "starting_structure": "a calculated one from the Alexandria database"}, "ground_state": {"method": "r²SCAN+rVV10", "program": "our DFT code", "energy_above_hull_meV_per_atom": 62, "magnetic_order": "none"}, "notes_on_the_results": {"notes": ["The remaining notes are on the crystal's structure and ground state.", "The crystal lies 62 meV per atom above another structure of this formula, one from the Materials Project in space group P2_1/c."]}, "run_times": {"this_property": ["Our DFT code, r²SCAN+rVV10 single point with Bader charges (9 atoms, 320 k-points): 35 s on 4 vCPUs (Intel Xeon)."]}}